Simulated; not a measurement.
{"formula": "NiGeS", "space_group": "Pca2_1", "property": "spin–orbit splittings at the band edges", "method": {"name": "r²SCAN with spin–orbit coupling", "program": "dft", "known_error": "In our tests on 11 semiconductors with no atom heavier than tellurium, r²SCAN's split-off energies were typically 5% under the measured ones (in Carrier and Wei, arXiv:cond-mat/0403409), while its gaps are usually too narrow, and its spin splittings have had only one test against measurement (Sakano et al., arXiv:1205.3005)."}, "notes": ["The bands, and so the gap, were made self-consistent with spin–orbit coupling, with no atom moved.", "Coordinates of k are in the reciprocal axes of the conventional cell."], "caution": "The crystal's structure or ground state is in some doubt; see the notes after the results.", "values": {"r²SCAN_gap_without_the_coupling_eV": 0.19, "r²SCAN_gap_with_the_coupling_eV": 0.18, "valence_top_at": "near k = (0, 0.25, 0)", "conduction_bottom_at": "near k = (0, 0.08, 0)", "valence_spin_splitting_meV": 10, "conduction_spin_splitting_meV": 14}, "structure": {"cell": {"a": 5.618, "b": 5.65, "c": 5.594}, "sites": [["Ni", "4a", 0.0058, 0.2372, 0], ["Ge", "4a", 0.1181, 0.628, 0.1143], ["S", "4a", 0.12, 0.1309, 0.3779]], "relaxed_in": "r²SCAN", "starting_structure": "a calculated one, made by putting other elements into a structure from the Materials Project or the Crystallography Open Database and relaxing it with the learned potential PET-OMat"}, "ground_state": {"method": "r²SCAN", "program": "dft", "energy_above_hull_meV_per_atom": 11, "magnetic_order": "none"}, "notes_on_the_results": {"notes": ["Without the coupling, neither edge is a threefold level that lies clear of the other bands, so no split-off energy is given.", "Spins at the valence edge: the band's two branches lie 10 meV apart, with their spins along [1 0 0]. The edge is a valley away from the k-points at which time reversal makes them meet, so it has no linear coefficient.", "Spins at the conduction edge: the band's two branches lie 14 meV apart. The edge lies 0.093 Å⁻¹ from Γ, where time reversal makes them meet, and 37 meV lower than the band there. That is more than the splitting, so the edge has been moved by something else, and no linear coefficient describes it. Close to Γ the band's branches part by 2αk, with α of 0.39 eV Å along [0 1 0] and next to nothing across it, which doesn't count as the edge's.", "The remaining notes are on the crystal's structure and ground state.", "The crystal lies 11 meV per atom above another structure of this formula, one from our own calculations in space group Pmn2_1.", "In r²SCAN, a gap as narrow as this crystal's is often half the real one, or less."]}, "run_times": {"this_property": ["r²SCAN+SOC single point with band energies (12 atoms, 96 k-points, with a search for the band edges over many further k-points): 44 s on 16 vCPUs (AMD EPYC)."]}}